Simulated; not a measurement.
{"material": "IrO₂ on 3C-SiC(110)", "family": "contacts to silicon carbide", "design": {"semiconductor": "3C-SiC", "face": "(110)", "contact": "IrO2"}, "name": "IrO₂ on 3C-SiC(110)", "semiconductor": "3C-SiC", "semiconductor_face": "(110)", "contact": "IrO2", "contact_structure": "rutile type", "contact_space_group": "P4_2/mnm", "spin": "none, so any magnetic order is left out", "terminating_element": null, "segregated_element": null, "method": "Periodic cells of alternating semiconductor and contact, each with two interfaces and its own orientation of the contact, which takes the strain. The learned potential PET-MAD chose each cell's endings and arrangement. Our DFT code then relaxed all but the semiconductor's middle in r²SCAN (PAW, 480 eV). A barrier joins r²SCAN's Fermi level to the bulk's HSE06 band edges through the electrostatic potential in that middle, with spin–orbit coupling in the valence edge. It and the interface energy are means of the cell's two interfaces. The interface energy is against the bulk semiconductor and the strained contact, whose strain energy is the learned potential's, at the chemical potentials given, which are in the middle of any range that is left free, and against the pure element for any added atoms. That with no reservoir has each cell at the potentials that favour it least, of those that the two crystals allow. A relaxation has settled once its forces are under 0.12 eV/Å and the next step promises under 0.03 eV, or once they are under 0.35 eV/Å and two steps have gained under 0.03 eV.", "check_against_measurements": {"summary": "This method failed its comparison with measurements on such contacts. Against 8 published barriers of cleanly laid or reacted contacts on bare 6H-SiC, it was 0.39 eV off (root mean square), and 0.18 eV too high on average. Seven more, on oxygen-covered 3C-SiC, were 0.71 eV too low. Over all 15, the difference between two contacts was 0.51 eV off, which is worse than the 0.41 eV of predicting none, and had the right sign in only 12 of 23 pairs that differ by 0.2 eV or more. Most compounds, and interface energies, are unchecked. The calculated gaps are 0.11 to 0.14 eV under the measured ones in Hara's thesis (Kyoto University). So these values are this method's, and aren't known to be a real contact's.", "properties": {}}, "notes": ["every interface is clean and at 0 K; the search lets the outer 3 to 4 Å of each crystal mix, which for a reactive metal can take up most or all of the contact, as that may be only 11 Å thick", "the search is short and can miss the lowest arrangement, and the barriers have no image lowering or band bending", "the k-mesh is shifted to leave out the zone's centre, so states at a band's very edge aren't sampled; a negative barrier means that the Fermi level lies in the band, and its size is rough", "VASP supplied the band edges' small steps from the k-mesh to the true extrema, and the spin–orbit shift"], "caution": "Some of these results are doubtful; see the notes after them.", "electron_barrier_eV": 1.46, "hole_barrier_eV": 0.76, "hse06_band_gap_eV": 2.22, "interface_energy_J_per_m2": -4.56, "interface_energy_with_no_reservoir_J_per_m2": -2.65, "values_are": "means over the cells", "cells_without_a_result": 0, "barrier_standard_error_eV": 0.27, "barrier_standard_error_is": "from the difference between a cell's two interfaces", "chemical_potentials_against_the_elements_eV": {"Si": -0.36, "C": -0.36, "Ir": -1.42, "O": -0.71}, "cells": [{"contact_face": "(100)", "contact_strains_percent": [-2.6, -3.0], "area_angstrom2": 26.8, "formula": "C27Ir12O31Si31", "electron_barrier_eV": 1.46, "hole_barrier_eV": 0.76, "interface_energy_J_per_m2": -4.56, "rough_electron_barriers_at_the_semiconductors_upper_and_lower_faces_from_the_field_in_its_middle_eV": [1.19, 1.74], "k_mesh": [6, 6, 1], "largest_force_eV_per_angstrom": 0.261, "relaxation_settled": true, "thickest_mixed_layer_angstrom": 3.1, "contact_atoms": 43, "contact_atoms_over_3.6_angstrom_from_the_semiconductors": 20, "structure_from_the_learned_potential": {"lattice_angstrom": [[3.079, 4.354, 0.0], [-3.079, 4.354, 0.0], [-1.346, -2.449, 38.454]], "species": ["O", "O", "O", "O", "Ir", "Ir", "O", "O", "O", "O", "Si", "Si", "O", "O", "C", "C", "Si", "Si", "Si", "Si", "C", "C", "Si", "C", "Si", "C", "Si", "C", "Si", "C", "Si", "C", "Si", "C", "Si", "C", "Si", "C", "Si", "C", "Si", "C", "Si", "C", "Si", "C", "Si", "C", "Si", "C", "Si", "C", "Si", "C", "Si", "Si", "C", "C", "C", "C", "Si", "Si", "Si", "Si", "C", "C", "O", "C", "Si", "Si", "O", "O", "O", "O", "Si", "Ir", "Ir", "O", "O", "O", "O", "Ir", "Ir", "O", "O", "O", "O", "Ir", "Ir", "O", "O", "O", "O", "Ir", "Ir", "O", "O", "O", "O", "Ir", "Ir"], "cartesian_positions_angstrom": [[1.53, 5.074, -13.844], [-1.527, 5.076, -13.844], [0.003, 2.889, -13.255], [0.002, 7.274, -13.214], [1.546, 6.362, -12.386], [-1.541, 6.362, -12.385], [0.001, 0.989, -11.593], [0.002, 5.442, -11.461], [-1.478, 3.407, -10.892], [1.481, 3.409, -10.891], [-0.002, 4.18, -10.298], [-0.004, 0.013, -10.161], [1.674, 5.325, -9.562], [-1.674, 5.322, -9.563], [-0.001, 7.56, -8.549], [-0.0, 3.29, -8.529], [-1.515, 2.187, -8.451], [1.515, 2.186, -8.452], [3.078, 4.336, -6.967], [-0.0, 4.373, -6.964], [-1.549, 5.449, -6.904], [1.548, 5.449, -6.903], [-1.544, 6.532, -5.387], [-0.001, 7.617, -5.395], [-1.535, 2.179, -5.387], [-0.0, 3.276, -5.399], [-3.079, 4.354, -3.848], [-1.539, 5.442, -3.848], [0.0, 4.354, -3.848], [1.539, 5.442, -3.848], [-1.539, 6.531, -2.309], [0.0, 7.619, -2.309], [-1.539, 2.177, -2.309], [0.0, 3.265, -2.309], [-3.079, 4.354, -0.77], [-1.539, 5.442, -0.77], [0.0, 4.354, -0.77], [1.539, 5.442, -0.77], [-1.539, 6.531, 0.77], [0.0, 7.619, 0.77], [-1.539, 2.177, 0.77], [0.0, 3.265, 0.77], [-3.079, 4.354, 2.309], [-1.539, 5.442, 2.309], [0.0, 4.354, 2.309], [1.539, 5.442, 2.309], [-1.539, 6.531, 3.848], [0.0, 7.619, 3.848], [-1.539, 2.177, 3.848], [0.0, 3.265, 3.848], [-3.08, 4.352, 5.393], [-1.541, 5.439, 5.379], [0.0, 4.353, 5.397], [1.539, 5.443, 5.387], [1.537, 2.169, 6.917], [-1.538, 2.179, 6.926], [-0.006, 7.614, 6.935], [0.004, 3.267, 6.949], [-1.544, 5.428, 8.429], [1.542, 5.454, 8.46], [3.066, 4.341, 8.491], [0.006, 4.362, 8.508], [-1.551, 2.226, 9.966], [-1.57, 6.468, 9.983], [-0.046, 7.588, 10.06], [0.021, 3.27, 10.076], [-1.769, 5.282, 11.086], [1.566, 5.525, 11.445], [-0.037, 0.038, 11.606], [0.416, 4.098, 11.756], [1.67, 3.178, 12.462], [-1.473, 2.11, 12.534], [-0.421, 4.572, 13.054], [-2.76, 4.762, 13.302], [-1.476, 4.11, 14.202], [1.833, 5.603, 14.335], [1.661, 3.004, 14.612], [0.555, 7.182, 14.846], [-0.266, 2.955, 14.851], [-1.386, 5.019, 15.624], [1.761, 5.151, 16.221], [0.201, 3.968, 16.724], [0.177, 8.298, 16.744], [-1.338, 3.0, 17.549], [1.72, 3.015, 17.624], [0.193, 5.138, 18.278], [0.199, 0.766, 18.297], [-1.346, 6.086, 19.105], [1.736, 6.098, 19.08], [0.193, 2.647, 19.941], [0.195, 7.007, 19.934], [-1.342, 4.814, 20.57], [1.733, 4.827, 20.571], [0.196, 3.918, 21.422], [0.196, 8.272, 21.42], [-1.344, 3.02, 22.279], [1.735, 3.019, 22.278], [0.193, 5.2, 22.892], [0.197, 0.846, 22.892], [-1.344, 6.096, 23.76], [1.735, 6.093, 23.748]]}, "structure_relaxed_in_r2scan": {"lattice_angstrom": [[3.079, 4.354, 0.0], [-3.079, 4.354, 0.0], [-1.388, -2.438, 38.462]], "species": ["O", "O", "O", "O", "Ir", "Ir", "O", "O", "O", "O", "Si", "Si", "O", "O", "C", "C", "Si", "Si", "Si", "Si", "C", "C", "Si", "C", "Si", "C", "Si", "C", "Si", "C", "Si", "C", "Si", "C", "Si", "C", "Si", "C", "Si", "C", "Si", "C", "Si", "C", "Si", "C", "Si", "C", "Si", "C", "Si", "C", "Si", "C", "Si", "Si", "C", "C", "C", "C", "Si", "Si", "Si", "Si", "C", "C", "O", "C", "Si", "Si", "O", "O", "O", "O", "Si", "Ir", "Ir", "O", "O", "O", "O", "Ir", "Ir", "O", "O", "O", "O", "Ir", "Ir", "O", "O", "O", "O", "Ir", "Ir", "O", "O", "O", "O", "Ir", "Ir"], "cartesian_positions_angstrom": [[1.527, 5.064, -13.825], [-1.52, 5.063, -13.824], [0.004, 2.885, -13.254], [0.005, 7.272, -13.205], [1.552, 6.37, -12.38], [-1.542, 6.371, -12.381], [0.007, 1.014, -11.576], [0.006, 5.456, -11.474], [-1.487, 3.415, -10.917], [1.476, 3.415, -10.919], [-0.005, 4.19, -10.268], [-0.006, 0.027, -10.118], [1.648, 5.326, -9.579], [-1.661, 5.33, -9.59], [-0.004, 7.559, -8.561], [-0.004, 3.289, -8.536], [-1.52, 2.184, -8.436], [1.512, 2.184, -8.441], [3.077, 4.336, -6.96], [-0.002, 4.367, -6.956], [-1.55, 5.45, -6.91], [1.546, 5.448, -6.909], [-1.543, 6.533, -5.383], [-0.001, 7.618, -5.396], [-1.538, 2.18, -5.383], [-0.001, 3.272, -5.397], [-3.079, 4.354, -3.848], [-1.539, 5.442, -3.848], [0.0, 4.354, -3.848], [1.539, 5.442, -3.848], [-1.539, 6.531, -2.309], [0.0, 7.619, -2.309], [-1.539, 2.177, -2.309], [0.0, 3.265, -2.309], [-3.079, 4.354, -0.77], [-1.539, 5.442, -0.77], [0.0, 4.354, -0.77], [1.539, 5.442, -0.77], [-1.539, 6.531, 0.77], [0.0, 7.619, 0.77], [-1.539, 2.177, 0.77], [0.0, 3.265, 0.77], [-3.079, 4.354, 2.309], [-1.539, 5.442, 2.309], [0.0, 4.354, 2.309], [1.539, 5.442, 2.309], [-1.539, 6.531, 3.848], [0.0, 7.619, 3.848], [-1.539, 2.177, 3.848], [0.0, 3.265, 3.848], [-3.074, 4.353, 5.387], [-1.536, 5.44, 5.381], [0.005, 4.356, 5.391], [1.545, 5.445, 5.394], [1.548, 2.173, 6.911], [-1.529, 2.187, 6.924], [0.003, 7.621, 6.937], [0.014, 3.271, 6.947], [-1.533, 5.437, 8.432], [1.56, 5.456, 8.46], [3.085, 4.346, 8.487], [0.017, 4.374, 8.496], [-1.537, 2.223, 9.963], [-1.561, 6.472, 9.97], [-0.03, 7.581, 10.063], [0.034, 3.276, 10.067], [-1.769, 5.292, 11.087], [1.568, 5.518, 11.456], [-0.014, 0.04, 11.584], [0.424, 4.081, 11.74], [1.682, 3.149, 12.469], [-1.425, 2.056, 12.55], [-0.431, 4.497, 13.045], [-2.747, 4.717, 13.314], [-1.457, 4.071, 14.226], [1.861, 5.557, 14.354], [1.681, 2.966, 14.512], [0.571, 7.123, 14.856], [-0.22, 2.973, 14.886], [-1.413, 4.965, 15.665], [1.716, 5.12, 16.241], [0.145, 3.945, 16.752], [0.138, 8.273, 16.764], [-1.394, 2.993, 17.556], [1.676, 2.996, 17.636], [0.154, 5.132, 18.307], [0.138, 0.765, 18.319], [-1.393, 6.077, 19.111], [1.684, 6.106, 19.089], [0.152, 2.641, 19.952], [0.14, 6.999, 19.955], [-1.382, 4.802, 20.573], [1.693, 4.834, 20.58], [0.155, 3.924, 21.432], [0.154, 8.282, 21.432], [-1.385, 3.031, 22.295], [1.695, 3.04, 22.302], [0.15, 5.224, 22.896], [0.161, 0.871, 22.897], [-1.384, 6.104, 23.781], [1.695, 6.098, 23.762]]}}], "notes_on_the_results": {"notes": ["at hole barriers under 0.49 eV the Fermi level is inside r²SCAN's own valence band, whose holes may hold the barrier up", "in its cell the two crystals have mixed, so the interface isn't abrupt: the barrier there is that of the mixed layer found, and not of the contact's own crystal and face, and the interface energy includes the heat of that reaction, as far as this thin cell and short search let it go", "the search could add or remove atoms at the chemical potentials given, as if from a reservoir, and the interface energy includes what that gained; had the two crystals been their only source, with pure elements left over, the same cells would give −2.65 J/m², or less if those elements reacted in turn"]}, "run_times": ["structure search with the learned potential PET-MAD, 3 runs (94 to 136 atoms): 420 to 736 s each on 16 vCPUs (AMD EPYC).", "r²SCAN relaxation in our DFT code (101 atoms): 235 s on 16 vCPUs (Intel Xeon).", "r²SCAN single point in our DFT code (101 atoms): 390 s on 16 vCPUs (Intel Xeon)."]}